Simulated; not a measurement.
{"formula": "PdSnS", "space_group": "P2_13", "property": "phonon spectrum", "method": {"name": "harmonic phonons by finite displacements in r²SCAN", "program": "The DFT code for the forces and phonopy 4.13 for the interpolation, with our own scripts for the force constants and sums", "known_error": "In our tests of r²SCAN on insulators without moments, the highest optical frequency at Γ, without any longitudinal shift, was typically 1.3% from the measured one (91 crystals) and the entropy at 298 K 1.2% (62), with nine in ten within about 6 and 4%, but one soft polar mode was 30% too low."}, "notes": ["The force constants are from frozen waves at 4 distinct wavevectors, on a superlattice that is at least 12 Å across.", "The LO–TO splitting is from Born charges and ε∞ found by perturbation theory with r²SCAN.", "The optical frequencies at Γ are without the shift of the longitudinal modes.", "The sums over the modes are given whether or not the crystal survives to each temperature, and leave out anharmonicity and thermal expansion.", "An instability between the calculated wavevectors could be missed, as could a weak one to a uniform strain.", "The Debye temperature is that of a Debye spectrum with the same mean frequency, and can lie far from the usual one, which rests on the sound waves.", "The dispersion's lines are in the reciprocal axes of the conventional cell, and run from Γ up to the wave that doubles the primitive cell. A point with * is interpolated, which is least sure for the lowest branches, and can make a real mode imaginary. At ζ = 0 the longitudinal modes have their shift for that direction.", "The values leave out spin–orbit coupling."], "caution": "The crystal's structure or ground state is in some doubt; see the notes after the results.", "values": {"has_imaginary_modes": false, "highest_frequency_cm-1": 303, "optical_frequencies_at_gamma_cm-1": [85, 86, 86, 91, 91, 91, 123, 123, 123, 166, 166, 166, 168, 173, 173, 173, 174, 174, 196, 196, 196, 245, 245, 257, 257, 257, 265, 265, 265, 283, 293, 293, 293], "highest_longitudinal_frequency_at_gamma_cm-1": 296, "frequencies_at_zone_boundary_cm-1": {"X": [59, 59, 61, 61, 103, 103, 106, 106, 108, 108, 111, 111, 153, 153, 158, 158, 176, 176, 189, 189, 191, 191, 198, 198, 243, 243, 257, 257, 265, 265, 269, 269, 287, 287, 296, 296], "M": [77, 77, 79, 79, 93, 93, 96, 96, 107, 107, 123, 123, 152, 152, 159, 159, 179, 179, 180, 180, 195, 195, 198, 198, 253, 253, 257, 257, 263, 263, 271, 271, 290, 290, 298, 298], "R": [84, 84, 84, 84, 98, 98, 98, 98, 108, 108, 108, 108, 169, 169, 169, 169, 170, 170, 170, 170, 191, 191, 191, 191, 260, 260, 260, 260, 270, 270, 270, 270, 302, 302, 302, 302]}, "dispersion_cm-1": {"(ζ, 0, 0)": {"ζ = 0": [0, 0, 0, 85, 86, 86, 91, 91, 92, 123, 123, 123, 166, 166, 168, 169, 173, 173, 174, 174, 188, 196, 196, 201, 245, 245, 257, 257, 262, 265, 265, 265, 283, 293, 293, 296], "ζ = 1/4*": [31, 34, 63, 78, 82, 93, 94, 97, 103, 116, 117, 119, 159, 159, 163, 165, 173, 175, 182, 187, 189, 192, 197, 200, 243, 249, 250, 259, 264, 265, 265, 269, 284, 290, 295, 296], "ζ = 1/2": [59, 59, 61, 61, 103, 103, 106, 106, 108, 108, 111, 111, 153, 153, 158, 158, 176, 176, 189, 189, 191, 191, 198, 198, 243, 243, 257, 257, 265, 265, 269, 269, 287, 287, 296, 296]}, "(ζ, ζ, 0)": {"ζ = 0": [0, 0, 0, 85, 86, 86, 91, 91, 92, 123, 123, 123, 166, 166, 168, 169, 173, 173, 174, 174, 188, 196, 196, 201, 245, 245, 257, 257, 262, 265, 265, 265, 283, 293, 293, 296], "ζ = 1/4*": [46, 51, 77, 83, 85, 90, 97, 97, 110, 111, 115, 116, 154, 157, 158, 165, 174, 177, 183, 188, 189, 193, 198, 201, 246, 249, 255, 256, 261, 264, 269, 270, 285, 290, 296, 296], "ζ = 1/2": [77, 77, 79, 79, 93, 93, 96, 96, 107, 107, 123, 123, 152, 152, 159, 159, 179, 179, 180, 180, 195, 195, 198, 198, 253, 253, 257, 257, 263, 263, 271, 271, 290, 290, 298, 298]}, "(ζ, ζ, ζ)": {"ζ = 0": [0, 0, 0, 85, 86, 86, 91, 91, 92, 123, 123, 123, 166, 166, 168, 169, 173, 173, 174, 174, 188, 196, 196, 201, 245, 245, 257, 257, 262, 265, 265, 265, 283, 293, 293, 296], "ζ = 1/4*": [57, 59, 83, 83, 84, 96, 98, 106, 109, 110, 112, 113, 153, 155, 156, 169, 173, 174, 184, 186, 191, 193, 197, 201, 250, 250, 257, 258, 260, 264, 270, 271, 288, 291, 297, 298], "ζ = 1/2": [84, 84, 84, 84, 98, 98, 98, 98, 108, 108, 108, 108, 169, 169, 169, 169, 170, 170, 170, 170, 191, 191, 191, 191, 260, 260, 260, 260, 270, 270, 270, 270, 302, 302, 302, 302]}}, "density_of_states": {"bin_width_cm-1": 20, "percent_of_modes": [0, 1, 2, 6, 10, 13, 1, 8, 9, 15, 1, 0, 11, 11, 10, 1]}, "mean_frequency_cm-1": 180, "mean_frequency_by_element_cm-1": {"Pd": 156, "Sn": 132, "S": 253}, "debye_temperature_of_the_mean_frequency_K": 346, "widest_gap_cm-1": 40, "branch_groups": [{"branches": 12, "range_cm-1": [0, 123], "kinetic_energy_percent": {"Sn": 62, "Pd": 32}}, {"branches": 12, "range_cm-1": [150, 202], "kinetic_energy_percent": {"Pd": 59, "Sn": 33}}, {"branches": 8, "range_cm-1": [242, 272], "kinetic_energy_percent": {"S": 86, "Pd": 13}}, {"branches": 4, "range_cm-1": [283, 303], "kinetic_energy_percent": {"S": 89}}], "zero_point_energy_meV_per_atom": 33.5, "vibrational_free_energy_meV_per_atom": {"50 K": 33, "100 K": 30, "200 K": 12, "298 K": -16, "600 K": -145, "1000 K": -375}, "vibrational_entropy_J_per_K_mol_atoms": {"50 K": 2.9, "100 K": 10.2, "200 K": 23.0, "298 K": 31.9, "600 K": 48.7, "1000 K": 61.3}, "isochoric_heat_capacity_J_per_K_mol_atoms": {"50 K": 6.4, "100 K": 14.8, "200 K": 21.4, "298 K": 23.2, "600 K": 24.5, "1000 K": 24.8}, "isochoric_specific_heat_at_298_K_J_per_g_K": 0.271, "mean_on_site_force_constant_N_per_m": {"Pd": 171, "Sn": 143, "S": 126}, "rms_displacement_along_one_axis_at_298_K_Å": {"Pd": 0.072, "Sn": 0.08, "S": 0.079}, "rms_displacement_along_one_axis_at_0_K_Å": {"Pd": 0.035, "Sn": 0.036, "S": 0.048}}, "structure": {"cell": {"a": 6.172}, "sites": [["Pd", "4a", 0.0109, 0.0109, 0.0109], ["Sn", "4a", 0.3845, 0.3845, 0.3845], ["S", "4a", 0.6215, 0.6215, 0.6215]], "relaxed_in": "r²SCAN", "starting_structure": "a calculated one, made by putting other elements into a structure from the Materials Project or the Crystallography Open Database and relaxing it with the learned potential PET-OMat"}, "ground_state": {"method": "r²SCAN", "program": "dft", "energy_above_hull_meV_per_atom": 0, "magnetic_order": "none"}, "notes_on_the_results": {"notes": ["The zone's boundary is listed only where a wave doubles the cell. The softest mode there has 55% of its kinetic energy on Sn and 37% on Pd, and moves the atoms mostly across the wavevector. Sn moves furthest.", "The remaining notes are on the crystal's structure and ground state.", "Learned potentials relaxed some other structures of this formula and put them higher, and DFT didn't calculate them, so one may still be lower.", "In r²SCAN, a gap as narrow as this crystal's is often half the real one, or less."]}, "run_times": {"this_property": ["r²SCAN single point (12 atoms, 256 k-points): 11 s on 4 vCPUs (AMD EPYC).", "r²SCAN single point, 27 runs: from 13 s (12 atoms, 256 k-points) to 84 s (24 atoms, 128 k-points) on 16 vCPUs, summing to 21 min.", "r²SCAN DFPT permittivity and Born charges with their ground state (12 atoms, 250 k-points, 686-point k-mesh for the density and further k-points of its own for the field's response): 80 s on 16 vCPUs (Intel Xeon).", "phonopy, phonon spectrum and thermal properties from given force constants (12 atoms): 3 s on 4 vCPUs (AMD EPYC).", "phonopy, phonon density of states from given force constants (12 atoms): 1 s on 4 vCPUs (Intel Xeon).", "phonopy, phonon dispersion from given force constants (12 atoms): 2 s on 4 vCPUs (AMD EPYC).", "Together these used 6.1 vCPU-hours."]}}